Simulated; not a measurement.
{"material": "amorphous Si₅₈Al₄₂ oxynitride with 41% N", "family": "silicate glasses and oxynitrides", "design": {"base": "Al", "second": "Si", "second_percent": 58, "third": null, "third_percent": 0, "fourth": null, "fourth_percent": 0, "nitrogen": 41}, "nominal_atomic_percent": {"Al": 16.9, "N": 24.5, "O": 35.26, "Si": 23.34}, "method": "One cell of this glass, which learned potentials quenched from the melt and DFT then relaxed. One cell's values scatter about the glass's. Springs kept the hot anions from pairing. So fast a quench leaves more disorder than a real glass has, and the composition may really crystallise or unmix. VASP then calculated the cells in r²SCAN+rVV10 at one k-point, without spin. A cell counts as relaxed if no force is over 0.15 eV/Å. A learned potential proposes how the ions follow a strain or a field, and directions in which it slides are pinned. That can leave one cell's modulus a fifth too high. The moduli are Voigt's averages, an upper bound. Neighbours are counted within 1.32 times the cation's usual distance to its three nearest anions, and their means are over the cations. The mean bond length averages each kind of bond's median. The formation energy is from the elements' crystals and molecules, whose runs had their own cutoff and k-meshes, with no correction. The electrons' responses are plain r²SCAN's. The spectrum is of independent electrons on a finer mesh, with the empty bands raised by HSE06's shift. Tauc's line is fitted where α is 30,000 to 200,000 per cm, and no gap is given where it ends well below the cells' lowest transitions. The index is at 633 nm, from ε∞ in a finite field, with that spectrum's dispersion.", "check_against_measurements": {"summary": "Against measurements on dense films and bulk glasses of oxides and oxynitrides, this method's mean error, and its root-mean-square error in a change, were: density 1% low and 5% (45 cases); Young's modulus 18% low and 21% (29 cases); index 1% high and 3% (34 cases); dielectric constant κ 3% low and 37% (76 cases); Tauc gap 13% low and 23% (31 cases, and 1 with no value). Over amorphous materials of all sorts, they were 1% high and 2% for 50 bond lengths, and 1% high and 13% for 53 coordination numbers. No formation energy or thermal conductivity was compared.", "properties": {"density": {"bar": "met", "least_change_taken_as_resolved": "12%"}, "Young's modulus": {"bar": "missed, with an error in a change of 21% (23% among films), against a bar of 11% and 64% for predicting no change", "least_change_taken_as_resolved": "26%"}, "refractive index": {"bar": "missed, with an error in a change of 4.1% among films, against a bar of 3.5% and 19% for predicting no change", "least_change_taken_as_resolved": "7%"}, "dielectric constant κ": {"bar": "missed, with an error in a change of 37% (45% among films), against a bar of 15% and 90% for predicting no change", "least_change_taken_as_resolved": "57%"}, "Tauc gap": {"bar": "missed, with an error in a change of 23%, against a bar of 9% and 39% for predicting no change", "least_change_taken_as_resolved": "26%"}, "mean bond length": {"bar": "missed, with an error in a change of 2.7% among films, against a bar of 2% and 22% for predicting no change", "least_change_taken_as_resolved": "4%"}, "mean coordination number": {"bar": "missed, with an error in a change of 13% (15% among films), against a bar of 10% and 69% for predicting no change", "least_change_taken_as_resolved": "17%"}}}, "atoms_in_the_cell": {"Al": 17, "N": 25, "O": 36, "Si": 24}, "density_g_per_cm3": 2.841, "youngs_modulus_gpa": 148.647, "mean_coordination": 4.195, "mean_bond_length_angstrom": 1.757, "formation_energy_ev_per_atom": -2.2, "static_dielectric_constant": 7.647, "refractive_index": 1.762, "tauc_gap_ev": 5.316, "bulk_modulus_gpa": 84.287, "shear_modulus_gpa": 61.624, "electronic_dielectric_constant": 3.042, "hse06_gap_between_levels_at_gamma_ev": 4.428, "failures": [], "structure_from_the_learned_potential": {"cubic_cell_side_angstrom": 10.65, "positions_angstrom": {"Al": [[0.719, 5.863, 1.016], [7.714, 1.879, 2.006], [4.25, 2.535, 9.35], [0.544, 1.993, 5.819], [9.84, 6.686, 2.825], [9.591, 4.195, 3.518], [3.787, 1.382, 1.283], [8.713, 3.035, 6.134], [10.179, 3.532, 8.486], [9.947, 8.071, 9.581], [3.611, 1.383, 4.794], [2.882, 0.08, 7.317], [2.36, 6.211, 3.437], [2.563, 8.972, 4.834], [3.164, 6.591, 6.063], [3.165, 3.903, 5.501], [4.048, 10.059, 9.958]], "N": [[8.438, 4.237, 7.73], [9.795, 6.776, 0.56], [2.892, 6.36, 8.176], [7.176, 3.831, 5.219], [6.152, 2.724, 8.751], [10.238, 3.781, 5.239], [6.802, 0.367, 8.453], [0.47, 1.267, 4.126], [2.092, 5.199, 0.026], [9.415, 9.769, 8.678], [3.19, 9.384, 8.513], [9.936, 1.977, 7.438], [4.996, 1.014, 10.496], [5.93, 5.499, 8.782], [4.076, 1.42, 7.812], [7.628, 6.44, 6.169], [1.243, 7.106, 2.285], [6.141, 1.231, 5.75], [2.021, 5.322, 5.176], [9.631, 8.557, 2.809], [1.666, 9.566, 3.341], [3.31, 1.166, 3.022], [3.54, 7.407, 4.375], [0.805, 1.168, 1.683], [8.822, 6.706, 8.86]], "O": [[8.91, 0.491, 2.246], [3.297, 10.445, 5.565], [8.188, 10.032, 6.353], [4.869, 5.181, 0.641], [3.548, 2.987, 0.508], [3.701, 4.176, 8.817], [6.413, 2.162, 3.097], [6.698, 7.042, 0.503], [2.734, 0.165, 0.351], [4.239, 4.885, 6.457], [10.415, 6.454, 4.491], [5.972, 8.37, 5.218], [0.572, 0.829, 9.61], [4.91, 7.046, 7.011], [3.09, 4.881, 2.525], [0.899, 7.888, 8.954], [8.585, 1.587, 5.03], [7.511, 4.741, 10.371], [1.089, 0.285, 7.089], [7.608, 1.787, 0.295], [10.382, 5.884, 6.925], [2.32, 2.383, 5.698], [1.185, 4.043, 8.216], [9.939, 4.282, 10.052], [4.518, 2.972, 4.716], [5.452, 8.123, 2.608], [7.444, 10.079, 3.898], [5.852, 6.01, 4.148], [2.135, 8.093, 6.433], [8.33, 5.51, 3.481], [6.934, 8.46, 7.853], [10.568, 4.944, 2.32], [0.55, 9.345, 0.718], [9.164, 2.771, 2.571], [4.931, 8.871, 0.171], [7.34, 9.375, 1.385]], "Si": [[8.807, 5.963, 7.361], [4.471, 5.608, 7.915], [9.083, 5.657, 10.179], [7.255, 5.458, 4.758], [2.221, 4.967, 9.016], [5.199, 7.506, 4.052], [3.363, 4.586, 0.975], [10.474, 0.457, 8.179], [0.656, 8.681, 2.297], [0.322, 5.347, 5.494], [7.6, 0.34, 5.225], [10.182, 1.466, 2.759], [1.085, 0.196, 0.346], [6.065, 8.396, 1.152], [2.258, 8.033, 8.15], [6.138, 2.656, 4.636], [5.729, 1.354, 7.454], [6.407, 7.602, 6.596], [6.544, 1.329, 9.862], [7.042, 4.179, 8.718], [6.108, 5.738, 10.467], [8.371, 9.604, 2.636], [7.887, 9.789, 7.929], [1.712, 0.599, 3.1]]}}, "structure_relaxed_by_dft": {"cubic_cell_side_angstrom": 10.637, "positions_angstrom": {"Al": [[0.725, 5.848, 1.017], [7.706, 1.881, 1.998], [4.236, 2.526, 9.342], [0.543, 1.976, 5.826], [9.81, 6.672, 2.787], [9.596, 4.201, 3.515], [3.8, 1.371, 1.288], [8.695, 3.033, 6.115], [10.161, 3.518, 8.478], [9.94, 8.065, 9.598], [3.613, 1.38, 4.791], [2.873, 0.087, 7.308], [2.346, 6.196, 3.439], [2.549, 8.967, 4.833], [3.165, 6.588, 6.06], [3.167, 3.895, 5.494], [4.035, 10.037, 9.958]], "N": [[8.429, 4.234, 7.719], [9.769, 6.753, 0.588], [2.89, 6.353, 8.163], [7.164, 3.834, 5.207], [6.138, 2.723, 8.74], [10.223, 3.779, 5.239], [6.813, 0.372, 8.438], [0.474, 1.277, 4.122], [2.094, 5.19, 0.023], [9.408, 9.749, 8.678], [3.177, 9.38, 8.506], [9.916, 1.973, 7.431], [4.998, 0.997, 10.493], [5.925, 5.503, 8.779], [4.067, 1.42, 7.801], [7.62, 6.437, 6.152], [1.257, 7.103, 2.268], [6.136, 1.229, 5.739], [2.025, 5.32, 5.18], [9.618, 8.542, 2.806], [1.656, 9.56, 3.341], [3.312, 1.159, 3.02], [3.526, 7.409, 4.371], [0.797, 1.174, 1.678], [8.818, 6.695, 8.861]], "O": [[8.903, 0.497, 2.244], [3.296, 10.431, 5.56], [8.181, 10.009, 6.345], [4.868, 5.162, 0.651], [3.542, 2.974, 0.503], [3.699, 4.171, 8.806], [6.396, 2.156, 3.079], [6.7, 7.017, 0.547], [2.731, 0.155, 0.365], [4.25, 4.864, 6.45], [10.403, 6.42, 4.45], [5.954, 8.385, 5.22], [0.584, 0.827, 9.59], [4.898, 7.035, 6.992], [3.081, 4.865, 2.53], [0.897, 7.855, 8.956], [8.577, 1.584, 5.021], [7.501, 4.733, 10.37], [1.083, 0.288, 7.07], [7.606, 1.798, 0.288], [10.369, 5.908, 6.903], [2.317, 2.378, 5.693], [1.175, 4.043, 8.195], [9.922, 4.263, 10.043], [4.516, 2.97, 4.711], [5.443, 8.156, 2.611], [7.433, 10.066, 3.886], [5.845, 6.029, 4.126], [2.121, 8.084, 6.426], [8.314, 5.505, 3.451], [6.921, 8.442, 7.852], [10.579, 4.92, 2.31], [0.528, 9.334, 0.71], [9.144, 2.779, 2.575], [4.94, 8.834, 0.14], [7.334, 9.381, 1.367]], "Si": [[8.799, 5.964, 7.355], [4.468, 5.596, 7.905], [9.068, 5.643, 10.178], [7.242, 5.458, 4.735], [2.215, 4.96, 9.0], [5.182, 7.522, 4.05], [3.357, 4.572, 0.977], [10.454, 0.456, 8.167], [0.657, 8.669, 2.298], [0.325, 5.343, 5.485], [7.593, 0.334, 5.22], [10.171, 1.48, 2.76], [1.082, 0.197, 0.346], [6.062, 8.393, 1.15], [2.25, 8.028, 8.146], [6.134, 2.653, 4.622], [5.72, 1.351, 7.442], [6.4, 7.595, 6.585], [6.536, 1.325, 9.848], [7.032, 4.174, 8.705], [6.104, 5.732, 10.467], [8.367, 9.596, 2.628], [7.882, 9.769, 7.925], [1.713, 0.605, 3.094]]}}, "run_times": ["melt and quench on the learned potential PET-MAD-S 1.6 (with VASP's single points, to correct its pressure), 6 runs (99 to 102 atoms): 6,452 to 9,748 s each on 4 vCPUs (AMD EPYC).", "r²SCAN+rVV10 relaxation in VASP, 6 runs (99 to 102 atoms): 203 to 443 s each on 16 vCPUs (AMD EPYC, Intel Xeon).", "r²SCAN response to a field in VASP, 4 runs (102 atoms): 734 to 1,423 s each on 16 vCPUs (AMD EPYC).", "r²SCAN+rVV10 force constants in VASP, 4 runs (102 atoms): 336 to 606 s each on 16 vCPUs (AMD EPYC, Intel Xeon).", "r²SCAN+rVV10 elastic constants in VASP, 6 runs (99 to 102 atoms): 477 to 2,175 s each on 16 vCPUs (AMD EPYC, Intel Xeon).", "HSE06 levels in VASP, 4 runs (102 atoms): 118 to 189 s each on 16 vCPUs (AMD EPYC).", "r²SCAN optical spectrum in VASP, 4 runs (102 atoms): 451 to 696 s each on 16 vCPUs (AMD EPYC)."]}